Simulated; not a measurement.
{"material": "Ga(010) on NiSi₂(110) (fluorite structure)", "family": "metal films on silicides and a germanide", "design": {"metal": "Ga(010)", "substrate": "NiSi2(110)"}, "interface": "Ga(010) on NiSi₂(110) (fluorite structure)", "metal_structure": "α-gallium", "model": "A clean film on a clean face, at 0 K. It is strained to a common cell with at least six of its atoms to a layer, and never to a smaller one or a multiple of that, even where the two lattices match, so it usually meets the face at many different sites. The work of adhesion is the work to part them, or twice the metal's surface energy if that is less. The contact angle follows from it by the Young–Dupré equation.", "method": "r²SCAN+rVV10 with PAW at 450 eV, in the DFT code. The learned potential PET-MAD searched for the face's reconstruction and the film's placing, and DFT relaxed the lowest that it found, with the ceramic's lower half held and the film's outer layers rigid. There is no dipole correction. Each material's crystal and surface energy, and an insulator's band edges, were calculated once beforehand, and aren't among this design's timed runs.", "check_against_measurements": {"summary": "No measurement of wetting was found for these crystals, so the values are unchecked. On insulating oxides and halides, the same method's changes were 0.73 J/m² off, against 0.84 for predicting none.", "properties": {}}, "caution": "Some of these results are doubtful; see the notes after them.", "work_of_adhesion_J_per_m2": 2.05, "work_to_part_J_per_m2": 2.05, "work_to_part_before_sides_relax_J_per_m2": 2.32, "work_to_part_by_PET_MAD_J_per_m2": 1.68, "contact_angle_degrees": 57, "metal_surface_energy_J_per_m2": 1.32, "ceramic_surface_energy_mean_of_both_faces_J_per_m2": 1.48, "first_layer_above_highest_ceramic_atom_angstrom": 2.14, "first_layer_to_nearest_ceramic_atom": {"Ga–Ni": {"least_angstrom": 2.37, "mean_angstrom": 2.92}, "Ga–Si": {"least_angstrom": 2.46, "mean_angstrom": 2.68}}, "in_the_top_angstrom_of_a_cell_of_the_bare_face": "2 Si and 1 Ni", "area_angstrom2": 102.2, "film_principal_strains": [0.0541, -0.0321], "angle_as_laid_between_film_shortest_in_plane_bond_and_face_shortest_repeat_degrees": 43.6, "k_mesh": [4, 2, 1], "crystals": ["NiSi₂ is indexed in Fm-3m, with a = 5.376 Å, as DFT relaxed it. It started from the Crystallography Open Database's entry 1537763, which PET-MAD relaxed first.", "Ga is indexed in Cmce, with a = 4.461 Å, b = 7.564 Å, c = 4.491 Å, as DFT relaxed it."], "structure_relaxed_by_PET_MAD": {"cell_angstrom": [[3.802, 5.376, 0.0], [-11.405, 10.752, 0.0], [0.0, 0.0, 29.939]], "elements": ["Ni", "Ni", "Ni", "Ni", "Ni", "Si", "Si", "Si", "Si", "Si", "Si", "Si", "Si", "Si", "Si", "Ni", "Ni", "Ni", "Ni", "Ni", "Si", "Si", "Si", "Si", "Si", "Si", "Si", "Si", "Si", "Si", "Ni", "Ni", "Ni", "Ni", "Ni", "Si", "Si", "Si", "Si", "Si", "Si", "Si", "Si", "Si", "Si", "Ni", "Ni", "Ni", "Ni", "Ni", "Si", "Si", "Si", "Si", "Si", "Si", "Si", "Si", "Si", "Si", "Ni", "Ni", "Ni", "Ni", "Ni", "Si", "Si", "Si", "Si", "Si", "Si", "Si", "Si", "Si", "Si", "Ga", "Ga", "Ga", "Ga", "Ga", "Ga", "Ga", "Ga", "Ga", "Ga", "Ga", "Ga", "Ga", "Ga", "Ga", "Ga", "Ga", "Ga", "Ga", "Ga", "Ga", "Ga", "Ga", "Ga", "Ga", "Ga", "Ga", "Ga", "Ga", "Ga", "Ga", "Ga", "Ga", "Ga", "Ga", "Ga", "Ga", "Ga", "Ga", "Ga", "Ga", "Ga", "Ga", "Ga", "Ga", "Ga", "Ga", "Ga", "Ga", "Ga", "Ga", "Ga", "Ga", "Ga", "Ga", "Ga", "Ga", "Ga", "Ga", "Ga"], "positions_angstrom": [[-5.705, 13.44, 5.594], [-1.903, 8.063, 5.594], [-5.705, 8.063, 5.594], [1.898, 2.687, 5.594], [-1.903, 2.687, 5.594], [-7.606, 12.011, 5.5], [-3.804, 6.635, 5.5], [-3.804, 12.011, 5.5], [-0.002, 1.258, 5.5], [-0.002, 6.635, 5.5], [-7.606, 14.868, 5.5], [-3.804, 9.492, 5.5], [-7.606, 9.492, 5.5], [-0.002, 4.116, 5.5], [-3.804, 4.116, 5.5], [-7.602, 10.752, 7.509], [-3.801, 5.376, 7.509], [-3.801, 10.752, 7.509], [-11.404, 10.752, 7.509], [0.001, 5.376, 7.509], [-9.504, 9.407, 7.402], [-1.9, 9.407, 7.402], [-5.702, 9.407, 7.402], [1.901, 4.031, 7.402], [-1.9, 4.031, 7.402], [-5.702, 12.097, 7.402], [-1.901, 6.721, 7.402], [-5.702, 6.721, 7.402], [-9.504, 12.097, 7.402], [1.901, 6.721, 7.402], [-5.702, 13.44, 9.35], [-1.901, 8.064, 9.35], [-5.702, 8.064, 9.35], [1.901, 2.688, 9.35], [-1.901, 2.688, 9.35], [-7.603, 12.096, 9.35], [-3.802, 6.72, 9.35], [-3.802, 12.096, 9.35], [-0.0, 1.344, 9.35], [0.0, 6.72, 9.35], [-7.603, 14.785, 9.35], [-3.802, 9.408, 9.35], [-7.603, 9.408, 9.35], [-0.0, 4.032, 9.35], [-3.802, 4.032, 9.35], [-7.595, 10.759, 11.23], [-3.811, 5.372, 11.25], [-3.803, 10.774, 11.25], [3.796, 5.363, 11.228], [-0.0, 5.351, 11.259], [-9.486, 9.414, 11.269], [-1.907, 9.421, 11.25], [-5.685, 9.42, 11.254], [1.902, 4.005, 11.287], [-1.906, 4.017, 11.284], [-5.705, 12.121, 11.284], [-1.901, 6.685, 11.213], [-5.709, 6.74, 11.268], [-9.517, 12.084, 11.265], [1.892, 6.705, 11.24], [-5.705, 13.488, 13.134], [-1.912, 8.014, 13.02], [-5.697, 8.106, 13.109], [-9.495, 13.382, 13.13], [-1.909, 2.639, 13.104], [-7.573, 12.075, 13.184], [-3.824, 6.746, 13.148], [-3.779, 12.142, 13.185], [-0.048, 1.258, 13.215], [-0.01, 6.699, 13.182], [-7.63, 14.8, 13.18], [-3.773, 9.417, 13.175], [-7.549, 9.499, 13.224], [-0.011, 3.993, 13.206], [-3.832, 3.982, 13.162], [4.046, 10.766, 15.446], [-0.144, 10.621, 15.262], [-1.45, 13.299, 15.451], [-2.225, 17.825, 15.335], [-6.392, 17.231, 15.333], [1.525, 7.912, 15.435], [1.79, 12.417, 15.21], [-0.208, 16.138, 15.363], [-5.034, 14.994, 15.326], [-5.367, 19.738, 15.349], [1.882, 10.241, 16.878], [0.61, 14.155, 16.821], [-3.746, 13.216, 16.838], [-4.309, 17.545, 16.887], [-8.912, 16.615, 16.849], [3.238, 13.715, 16.918], [-1.908, 11.12, 16.963], [-2.486, 15.59, 16.81], [-7.093, 14.695, 16.888], [3.771, 8.313, 16.831], [3.588, 12.794, 19.232], [-0.974, 11.719, 19.232], [-1.734, 16.02, 19.232], [-6.296, 14.945, 19.232], [-7.057, 19.246, 19.232], [5.473, 10.999, 19.232], [0.911, 9.923, 19.232], [0.151, 14.224, 19.232], [-4.411, 13.149, 19.232], [-5.171, 17.45, 19.232], [1.307, 12.257, 20.657], [-3.255, 11.182, 20.657], [-4.016, 15.482, 20.657], [-4.776, 19.783, 20.657], [2.067, 7.956, 20.657], [3.192, 10.461, 20.657], [-1.37, 9.386, 20.657], [-2.13, 13.687, 20.657], [-2.89, 17.988, 20.657], [-7.452, 16.912, 20.657], [3.968, 10.644, 23.014], [-0.594, 9.569, 23.014], [-1.354, 13.87, 23.014], [-2.115, 18.171, 23.014], [-6.677, 17.095, 23.014], [1.291, 7.773, 23.014], [0.531, 12.074, 23.014], [-0.229, 16.375, 23.014], [-4.791, 15.3, 23.014], [-5.552, 19.601, 23.014], [1.687, 10.106, 24.439], [0.926, 14.407, 24.439], [-3.635, 13.332, 24.439], [-4.396, 17.633, 24.439], [-8.958, 16.558, 24.439], [2.812, 12.612, 24.439], [-1.75, 11.536, 24.439], [-2.51, 15.837, 24.439], [-7.072, 14.762, 24.439], [3.572, 8.31, 24.439]]}, "structure_relaxed_by_DFT": {"cell_angstrom": [[3.802, 5.376, 0.0], [-11.405, 10.752, 0.0], [0.0, 0.0, 29.939]], "elements": ["Ni", "Ni", "Ni", "Ni", "Ni", "Si", "Si", "Si", "Si", "Si", "Si", "Si", "Si", "Si", "Si", "Ni", "Ni", "Ni", "Ni", "Ni", "Si", "Si", "Si", "Si", "Si", "Si", "Si", "Si", "Si", "Si", "Ni", "Ni", "Ni", "Ni", "Ni", "Si", "Si", "Si", "Si", "Si", "Si", "Si", "Si", "Si", "Si", "Ni", "Ni", "Ni", "Ni", "Ni", "Si", "Si", "Si", "Si", "Si", "Si", "Si", "Si", "Si", "Si", "Ni", "Ni", "Ni", "Ni", "Ni", "Si", "Si", "Si", "Si", "Si", "Si", "Si", "Si", "Si", "Si", "Ga", "Ga", "Ga", "Ga", "Ga", "Ga", "Ga", "Ga", "Ga", "Ga", "Ga", "Ga", "Ga", "Ga", "Ga", "Ga", "Ga", "Ga", "Ga", "Ga", "Ga", "Ga", "Ga", "Ga", "Ga", "Ga", "Ga", "Ga", "Ga", "Ga", "Ga", "Ga", "Ga", "Ga", "Ga", "Ga", "Ga", "Ga", "Ga", "Ga", "Ga", "Ga", "Ga", "Ga", "Ga", "Ga", "Ga", "Ga", "Ga", "Ga", "Ga", "Ga", "Ga", "Ga", "Ga", "Ga", "Ga", "Ga", "Ga", "Ga"], "positions_angstrom": [[-5.705, 13.44, 5.594], [-1.903, 8.063, 5.594], [-5.705, 8.063, 5.594], [1.898, 2.687, 5.594], [-1.903, 2.687, 5.594], [-7.606, 12.011, 5.5], [-3.804, 6.635, 5.5], [-3.804, 12.011, 5.5], [-0.002, 1.258, 5.5], [-0.002, 6.635, 5.5], [-7.606, 14.868, 5.5], [-3.804, 9.492, 5.5], [-7.606, 9.492, 5.5], [-0.002, 4.116, 5.5], [-3.804, 4.116, 5.5], [-7.602, 10.752, 7.509], [-3.801, 5.376, 7.509], [-3.801, 10.752, 7.509], [-11.404, 10.752, 7.509], [0.001, 5.376, 7.509], [-9.504, 9.407, 7.402], [-1.9, 9.407, 7.402], [-5.702, 9.407, 7.402], [1.901, 4.031, 7.402], [-1.9, 4.031, 7.402], [-5.702, 12.097, 7.402], [-1.901, 6.721, 7.402], [-5.702, 6.721, 7.402], [-9.504, 12.097, 7.402], [1.901, 6.721, 7.402], [-5.702, 13.44, 9.35], [-1.901, 8.064, 9.35], [-5.702, 8.064, 9.35], [1.901, 2.688, 9.35], [-1.901, 2.688, 9.35], [-7.603, 12.096, 9.35], [-3.802, 6.72, 9.35], [-3.802, 12.096, 9.35], [0.0, 1.344, 9.35], [0.0, 6.72, 9.35], [-7.603, 14.785, 9.35], [-3.802, 9.408, 9.35], [-7.603, 9.408, 9.35], [0.0, 4.032, 9.35], [-3.802, 4.032, 9.35], [-7.592, 10.759, 11.231], [-3.809, 5.371, 11.237], [-3.799, 10.77, 11.244], [3.798, 5.367, 11.232], [0.002, 5.358, 11.247], [-9.489, 9.416, 11.253], [-1.904, 9.419, 11.242], [-5.684, 9.416, 11.24], [1.905, 4.01, 11.273], [-1.905, 4.029, 11.254], [-5.704, 12.12, 11.274], [-1.903, 6.692, 11.211], [-5.705, 6.73, 11.246], [-9.512, 12.087, 11.252], [1.897, 6.712, 11.231], [-5.711, 13.485, 13.102], [-1.907, 8.023, 13.018], [-5.698, 8.085, 13.073], [-9.487, 13.4, 13.094], [-1.899, 2.671, 13.068], [-7.583, 12.081, 13.178], [-3.819, 6.757, 13.116], [-3.795, 12.139, 13.169], [-0.038, 1.295, 13.181], [0.002, 6.726, 13.14], [-7.616, 14.801, 13.183], [-3.773, 9.398, 13.14], [-7.547, 9.469, 13.189], [0.008, 4.006, 13.192], [-3.829, 3.983, 13.127], [4.073, 10.826, 15.422], [-0.173, 10.628, 15.234], [-1.496, 13.248, 15.421], [-2.157, 17.845, 15.322], [-6.488, 17.187, 15.353], [1.575, 7.923, 15.408], [1.83, 12.4, 15.202], [-0.227, 16.077, 15.332], [-4.991, 15.015, 15.306], [-5.439, 19.695, 15.338], [1.875, 10.284, 16.868], [0.589, 14.073, 16.79], [-3.753, 13.16, 16.816], [-4.322, 17.537, 16.84], [-8.873, 16.628, 16.832], [3.268, 13.804, 16.907], [-1.949, 11.065, 16.96], [-2.513, 15.588, 16.788], [-7.102, 14.686, 16.844], [3.766, 8.419, 16.814], [3.587, 12.788, 19.209], [-0.975, 11.712, 19.209], [-1.736, 16.014, 19.209], [-6.297, 14.938, 19.209], [-7.058, 19.239, 19.209], [5.472, 10.992, 19.209], [0.91, 9.917, 19.209], [0.15, 14.218, 19.209], [-4.412, 13.143, 19.209], [-5.172, 17.444, 19.209], [1.306, 12.25, 20.634], [-3.256, 11.175, 20.634], [-4.016, 15.476, 20.634], [-4.777, 19.777, 20.634], [2.066, 7.949, 20.634], [3.191, 10.454, 20.634], [-1.371, 9.379, 20.634], [-2.131, 13.68, 20.634], [-2.891, 17.981, 20.634], [-7.453, 16.906, 20.634], [3.967, 10.637, 22.991], [-0.595, 9.562, 22.991], [-1.355, 13.863, 22.991], [-2.116, 18.164, 22.991], [-6.678, 17.089, 22.991], [1.29, 7.766, 22.991], [0.53, 12.067, 22.991], [-0.23, 16.368, 22.991], [-4.792, 15.293, 22.991], [-5.552, 19.594, 22.991], [1.686, 10.1, 24.416], [0.926, 14.401, 24.416], [-3.636, 13.325, 24.416], [-4.397, 17.626, 24.416], [-8.958, 16.551, 24.416], [2.811, 12.605, 24.416], [-1.751, 11.53, 24.416], [-2.511, 15.831, 24.416], [-7.073, 14.755, 24.416], [3.571, 8.304, 24.416]]}, "notes_on_the_results": {"warnings": ["The first layer's atoms have moved sideways against one another by 0.6 Å in rms, so that layer has turned or rearranged under the rest of the film, and the results are for that structure. In PET-MAD this placing takes 1.68 J/m² to part, against a median of 1.67 for all 16.", "Ga(010) is a costly face of α-Ga (1.32 J/m², against 0.75 for (100) by the same method), so it overstates how strongly gallium can hold."]}, "run_times": ["search of a film's placings with PET-MAD (135 atoms): 203 s on 16 vCPUs (AMD EPYC).", "r²SCAN+rVV10 relaxation of a slab, 5 runs (60 to 135 atoms): 38 to 1,173 s each on 16 vCPUs (AMD EPYC, Intel Xeon)."]}